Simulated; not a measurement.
{"formula": "Sr2MgIr2", "space_group": "Immm", "property": "electric field gradients and quadrupole couplings", "method": {"name": "r²SCAN", "program": "dft", "known_error": "These runs use the DFT code's usual PAW data, as the ground state did."}, "notes": ["The gradients are for atoms at rest. Vzz is the tensor's principal value of largest size. A coupling is the size of eQVzz/h, for the isotope's tabulated quadrupole moment Q (Stone, IAEA, INDC(NDS)-0833, 2021).", "Spin–orbit coupling is left out, which can move the gradients at and beside Ir. In our tests it moved some heavy elements' by next to nothing, and Bi's in Bi₂Se₃ by over half.", "The gradients are those of the magnetic state, whose order, uneven filling of the orbitals or slight distortion can give a site a gradient or an asymmetry that the structure's symmetry forbids. Where it makes a site's atoms differ, the largest is given. An NQR line leaves out the hyperfine field of that order, which would split it.", "The remaining notes are on the crystal's structure and ground state.", "The magnetic orders were compared without spin–orbit coupling, which is strong on Ir, and can change which is lowest."], "caution": "Some of these results are doubtful; see the notes after them.", "values": {"sites": {"Sr": {"Vzz_1e21_V_per_m2": -7.74, "asymmetry": 0.92, "isotope": "87Sr", "quadrupole_coupling_size_MHz": 57.1, "highest_NQR_line_MHz": 8.83}, "Mg": {"Vzz_1e21_V_per_m2": -3.05, "asymmetry": 0.95, "isotope": "25Mg", "quadrupole_coupling_size_MHz": 14.7, "highest_NQR_line_MHz": 3.92}, "Ir": {"Vzz_1e21_V_per_m2": -16.4, "asymmetry": 0.64, "Vzz_axis": "along b (towards a neighbouring Ir)", "isotope": "191Ir", "quadrupole_coupling_size_MHz": 324, "highest_NQR_line_MHz": 173}}}, "structure": {"cell": {"a": 4.482, "b": 5.587, "c": 9.57}, "sites": [["Sr", "4i", 0, 0, 0.3017], ["Mg", "2b", 0, 0.5, 0.5], ["Ir", "4g", 0, 0.2714, 0]], "relaxed_in": "r²SCAN", "starting_structure": "a calculated one from the Alexandria database"}, "ground_state": {"method": "r²SCAN", "program": "dft", "energy_above_hull_meV_per_atom": 46, "magnetic_order": "ferromagnetic", "kind_of_order_is_decided_in_this_method": false}, "notes_on_the_results": {"notes": ["By Löwdin's projections in the DFT code, Ir's d orbitals hold 8.28 electrons, and dxy + dx²−y² − (dxz + dyz)/2 − dz² is +0.32, with z along the axis of Vzz. These counts move charge from anions to cations, so they compare only between sites with like neighbours, and to about 0.03 electron. A positive imbalance makes Vzz more positive, but uneven p orbitals, which aren't counted, often outweigh it.", "The gradient at Ir is less sure than the known error says.", "At Sr and Mg, a coarser mesh of k-points may change the gradient by up to a quarter, or by 0.04 × 10²¹ V/m² where it is small.", "Where the asymmetry is near 1, Vzz's sign and axis say little.", "The remaining notes are on the crystal's structure and ground state.", "The magnetic order is undecided, since the lowest states are too close to rank with confidence. DFT often gives a metal weak moments that the real one lacks, so this one's may not be real.", "Spin–orbit coupling takes the ground state's largest spin moment from 0.33 to 0.22 μB."]}, "run_times": {"this_property": ["r²SCAN single point with electric field gradients (5 atoms, 3,645 k-points, spin-polarised): 85 s on 16 vCPUs (Intel Xeon).", "r²SCAN single point with electric field gradients on a coarser k-mesh as a check, 3 runs (5 atoms, 1,568 k-points, spin-polarised): 67 to 91 s each on 4 vCPUs (Intel Xeon), summing to 4.1 min.", "r²SCAN search for the lowest filling of the orbitals with electric field gradients on a coarser k-mesh as a check (5 atoms, 1,568 k-points, spin-polarised): 4.4 min on 4 vCPUs (Intel Xeon).", "r²SCAN single point (5 atoms, 960 k-points, spin-polarised): 23 s on 16 vCPUs (AMD EPYC).", "Together these used 63 vCPU-minutes."]}}